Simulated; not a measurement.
{"formula": "Ba2Ce(CO3)3F", "space_group": "P2_1/m", "property": "electronic permittivity and Born charges", "method": {"name": "HSE06 perturbation theory, with the ions held, on the structure from r²SCAN+U (U = 1 eV on Ce), in its magnetic order", "program": "dft", "known_error": "In our tests of HSE06 on 15 magnetic insulators, beside four in which it gave no value or didn't finish, the electronic permittivity was typically 6% from the measured one, and no crystal's mean error was much over 10%, except in two compounds of Eu, whose values were 20 and 51% too high."}, "notes": ["The indices and the reflectance, at normal incidence, hold well below the gap and above the vibrations, and the polarisability is by Clausius and Mossotti's relation. A single permittivity is a mean over directions, and the single index and the reflectance follow from the mean electronic permittivity. The principal indices are listed lowest first, and the birefringence is their spread.", "Tensors have x along a and y in the plane of a and b, and a Born tensor is that of the atom at its site's listed position, with a row for each direction of the field. An element's sites are numbered in the structure's order.", "The structure's stability wasn't tested in HSE06.", "The remaining notes are on the crystal's structure and ground state.", "In our tests on UO₂, CeO₂ and CeF₃, the gap in r²SCAN+U was about 1 to 3 eV too narrow (against the measured gaps in Chen and Kaltsoyannis, J. Phys. Chem. C 126, 11426, 2022; Lukens et al., Chemical Science, 2023; and Itoh et al., Journal of Luminescence, 2009).", "r²SCAN+U can choose the wrong magnetic order, or give one to a crystal that really has none."], "caution": "The crystal's structure or ground state is in some doubt; see the notes after the results.", "values": {"electronic_permittivity": 2.86, "refractive_index": 1.69, "principal_refractive_indices": [1.594, 1.733, 1.739], "birefringence": 0.146, "reflectance_below_the_gap": 0.066, "electronic_polarisability_Å3_per_formula_unit": 19.7, "electronic_permittivity_tensor": [[2.93, 0, -0.19], [0, 3.0, 0], [-0.19, 0, 2.64]], "born_charges_e": [{"site": "Ba1", "mean": 2.74, "tensor": [[2.75, 0, -0.11], [0, 2.53, 0], [-0.02, 0, 2.93]]}, {"site": "Ba2", "mean": 2.69, "tensor": [[2.75, 0, -0.03], [0, 2.78, 0], [-0.11, 0, 2.52]]}, {"site": "Ce", "mean": 4.16, "tensor": [[4.24, 0, 0.07], [0, 4.25, 0], [0.04, 0, 4.0]]}, {"site": "C1", "mean": 2.16, "tensor": [[2.19, 0, -1.17], [0, 3.28, 0], [-1.15, 0, 1.01]]}, {"site": "C2", "mean": 2.35, "tensor": [[2.2, 0, -1.46], [0, 3.42, 0], [-1.54, 0, 1.43]]}, {"site": "C3", "mean": 2.29, "tensor": [[3.42, 0, -0.81], [0, 2.96, 0], [-0.78, 0, 0.5]]}, {"site": "O1", "mean": -1.79, "tensor": [[-3.19, 0, 0.24], [0, -1.24, 0], [0.3, 0, -0.94]]}, {"site": "O2", "mean": -1.63, "tensor": [[-1.9, 0, 0.56], [0, -1.82, 0], [0.54, 0, -1.18]]}, {"site": "O3", "mean": -1.62, "tensor": [[-2.05, 0, 0.66], [0, -1.37, 0], [0.77, 0, -1.45]]}, {"site": "O4", "mean": -1.64, "tensor": [[-1.83, -0.37, 0.33], [-0.3, -2.08, 0.13], [0.33, 0.14, -0.99]]}, {"site": "O5", "mean": -1.76, "tensor": [[-1.35, 0.38, 0.35], [0.35, -2.45, -0.64], [0.33, -0.58, -1.47]]}, {"site": "O6", "mean": -1.61, "tensor": [[-1.42, 0.26, 0.37], [0.24, -2.27, -0.27], [0.38, -0.26, -1.15]]}, {"site": "F", "mean": -1.34, "tensor": [[-1.21, 0, -0.07], [0, -1.21, 0], [-0.12, 0, -1.59]]}]}, "measured": ["Measured on Ba2Ce(CO3)3F (phase not stated): refractive index 1.728 (at 589 nm, greatest principal value).", "Measured on Ba2Ce(CO3)3F (zhonghuacerite): refractive index 1.565 (at 589 nm, along c).", "Measured on Ba2Ce(CO3)3F (phase not stated): refractive index 1.724 (at 589 nm, middle principal value)."], "structure": {"cell": {"a": 6.635, "b": 5.103, "c": 13.108, "beta": 102.78}, "sites": [["Ba", "2e", 0.2152, 0.25, 0.4254], ["Ba", "2e", 0.2747, 0.25, 0.0841], ["Ce", "2e", 0.2267, 0.25, 0.7391], ["C", "2e", 0.6679, 0.25, 0.3709], ["C", "2e", 0.7463, 0.25, 0.0729], ["C", "2e", 0.7861, 0.25, 0.7735], ["O", "2e", 0.6103, 0.25, 0.7984], ["O", "2e", 0.8082, 0.25, 0.3159], ["O", "2e", 0.8658, 0.25, 0.0092], ["O", "4f", 0.1206, 0.5336, 0.237], ["O", "4f", 0.3212, 0.5315, 0.8976], ["O", "4f", 0.4017, 0.5302, 0.6049], ["F", "2e", 0.983, 0.25, 0.5718]], "relaxed_in": "r²SCAN+U (U = 1 eV on Ce)", "starting_structure": "a measured one from the Crystallography Open Database"}, "ground_state": {"method": "r²SCAN+U", "program": "dft", "energy_above_hull_meV_per_atom": 0, "magnetic_order": "ferromagnetic", "kind_of_order_is_decided_in_this_method": false}, "notes_on_the_results": {"notes": ["The remaining notes are on the crystal's structure and ground state.", "The magnetic order is undecided, since the lowest states are too close to rank with confidence."]}, "run_times": {"this_property": ["HSE06 single point (32 atoms, 12 k-points, spin-polarised): 14 min on 16 vCPUs (Intel Xeon).", "HSE06 DFPT permittivity and Born charges with their ground state (32 atoms, 12 k-points, spin-polarised): 24 min on 32 vCPUs (Intel Xeon).", "Together these used 17 vCPU-hours."]}}